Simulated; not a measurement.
{"formula": "CdCr2S4", "space_group": "Fd-3m", "property": "the gap in a hybrid made for molecules, with unscreened exchange at long range", "method": {"name": "a long-range corrected hybrid, starting from the crystal as relaxed in r²SCAN", "program": "dft", "settings": {"hybrid": "CAM-B3LYP"}, "run_in": "CAM-B3LYP", "as_run": ["The DFT code calculated the crystal as relaxed in r²SCAN, with no atom moved and in its magnetic order, in CAM-B3LYP, which has 19% exact exchange at short range and 65% at long range, with parameters fitted to molecules."], "in_general": "CAM-B3LYP (Yanai et al., 2004) and LC-ωPBE (Vydrov and Scuseria, 2006) lack a crystal's screening. Spin–orbit coupling and zero-point motion are left out. Allowing for those, in our tests CAM-B3LYP's gaps were 1 to 3 eV too wide in semiconductors and main-group oxides, and LC-ωPBE's 4 to 5, reaching 5 and 7 with partly filled d shells. CAM-B3LYP was within about 1 eV in alkali halides and alkaline-earth fluorides. The DFT code gives the levels and the moments. Our own scripts find the band edges, taking levels between the k-mesh's points from a like hybrid of shorter range."}, "notes": ["The DFT code calculated the crystal as relaxed in r²SCAN, with no atom moved and in its magnetic order, in CAM-B3LYP, which has 19% exact exchange at short range and 65% at long range, with parameters fitted to molecules."], "structure": {"origin_choice": 2, "cell": {"a": 10.284}, "sites": [["Cd", "8a", 0.125, 0.125, 0.125], ["Cr", "16d", 0.5, 0.5, 0.5], ["S", "32e", 0.2652, 0.2652, 0.2652]], "relaxed_in": "r²SCAN", "starting_structure": "a measured one from the Crystallography Open Database"}, "values": {"band_gap_by_CAM-B3LYP_in_eV": 4.62}, "notes_on_the_results": {"notes": ["Band gap (CAM-B3LYP): 4.62 eV, from the top of the valence bands at Γ in the majority spin to the bottom of the conduction bands at Γ in the other. The least direct gap within one spin is 4.76 eV, at Γ. r²SCAN's own gap is 1.31 eV, from a point near k = (0.33, 0.33, 0) to Γ, and its least direct gap within one spin is 1.43 eV. Here k is in the reciprocal axes of the conventional cell.", "Moments in CAM-B3LYP: Cr 2.86 (2.81 before) μB, with a net moment of 6.00 μB per formula unit."]}, "run_times": {"this_calculation": ["CAM-B3LYP single point (14 atoms, 3×3×3 k-mesh, spin-polarised): 60 s on 16 vCPUs (AMD EPYC).", "The DFT code, double-range-separated hybrid single point with band energies (14 atoms, 3×3×3 k-mesh, bands at 5 k-points, spin-polarised): 1.7 min on 16 vCPUs (Intel Xeon).", "Together these used 43 vCPU-minutes."]}}